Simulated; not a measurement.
{"formula": "Ti5Mo", "space_group": "P4/mmm", "property": "magnetic ground state among collinear orders", "method": {"name": "r²SCAN", "program": "dft", "known_error": "On metals with no moment on V to Ni or in an f shell in our tests, it told rightly whether a magnet has a net moment or is an antiferromagnet in 4 of 7, gave moments to 7 of 18 that have no magnetic order, and made weak magnets' moments several times too large. Its competing phases and elements may have used any of our builds. Put on one zero, their energies agreed within 0.13 meV per atom in nine of ten, but about one magnetic run in fifty ended in another state."}, "notes": ["The moments are spins alone, and a site's is that within a sphere whose radius is about 0.4 of its atom's shortest bond.", "A label such as Ti3 counts that element's sites, in the structure's order.", "r²SCAN can give a metal moments that are too large, or that the real one lacks, and can choose the wrong order."], "caution": "Some of these results are doubtful; see the notes after them.", "values": {"magnetic_order": "antiferromagnetic", "kind_of_order_is_decided_in_this_method": true, "net_moment_μB_per_formula_unit": 0.0, "site_moments_μB": {"Ti3": [0.9, -0.9]}, "list_of_orders": [{"order": "the ground state's order (spins opposed in all of the Ti3–Ti3 pairs at 3.15 Å, all at 3.59 Å and all at 6.65 Å)", "energy_meV_per_magnetic_atom": -49}, {"order": "spins opposed in all of the Ti3–Ti3 pairs at 3.15 Å, none at 3.59 Å and none at 6.65 Å", "energy_meV_per_magnetic_atom": -43}, {"order": "spins opposed in all of the Ti3–Ti3 pairs at 3.15 Å, none at 3.59 Å and all at 6.65 Å", "energy_meV_per_magnetic_atom": -42}, {"order": "parallel spins (0.3 μB on Ti)", "energy_meV_per_magnetic_atom": -2.3}, {"order": "no moments", "energy_meV_per_magnetic_atom": 0}]}, "structure": {"cell": {"a": 3.161, "c": 10.239}, "sites": [["Ti", "1a", 0, 0, 0], ["Ti", "2g", 0, 0, 0.3546], ["Ti", "2h", 0.5, 0.5, 0.1743], ["Mo", "1d", 0.5, 0.5, 0.5]], "relaxed_in": "r²SCAN", "starting_structure": "a calculated one from the Alexandria database"}, "ground_state": {"method": "r²SCAN", "program": "dft", "energy_above_hull_meV_per_atom": 80}, "notes_on_the_results": {"notes": ["By their coarse meshes of k-points, the list's energies can be several meV off.", "Another structure of this formula, one from Alexandria in space group P-1, lies 47 meV per atom below the crystal.", "Spins are opposed in all of the Ti3–Ti3 pairs at 3.16 Å and in all at 3.57 Å.", "This is the lowest state found from 14 collinear starts. The list's distances and energies, per magnetic atom, are from rougher runs with fewer k-points, on the structure relaxed from parallel spins. With the two compared states relaxed and with the full k-points, this state lies 49 meV per magnetic atom below the state without moments. The list leaves out further states, from −2.3 up. The atoms that count as magnetic here are 2/5 of the Ti."]}}